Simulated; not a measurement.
{"formula": "CoRhS4", "space_group": "P2_1/c", "property": "band gap", "method": {"name": "HSE06, without phonons or spin–orbit coupling", "program": "dft", "known_error": "In our tests HSE06 and r²SCAN disagreed on which magnets are half-metals, as on Co₂MnSi and Co₂FeSi, and we have no test of one spin's gap against measurement."}, "notes": ["HSE06 exaggerates a metal's splitting of the spins, and can make a half-metal of one that really has no such gap, or no moments.", "The calculation keeps the crystal's symmetry, so it could miss a gap that needs orbitals or charges to order, or atoms to pair.", "Spin–orbit coupling, which is left out, can open a gap in a partly filled 4d or 5d shell.", "The remaining notes are on the crystal's structure and ground state.", "Without a U, r²SCAN can turn an insulating sulfide or selenide with moments into a metal, as r²SCAN did GaV₄S₈ in our tests, though most such metals had no gap in HSE06 either.", "r²SCAN can give a metal moments that are too large, or that the real one lacks, and can choose the wrong order."], "values": {"band_gap_eV": 0.0, "gap_of_one_spin_eV": 1.5}, "structure": {"cell": {"a": 5.673, "b": 5.636, "c": 5.643, "beta": 90.05}, "sites": [["Co", "2a", 0, 0, 0], ["Rh", "2d", 0.5, 0, 0.5], ["S", "4e", 0.103, 0.1089, 0.6099], ["S", "4e", 0.3878, 0.6071, 0.6069]], "relaxed_in": "r²SCAN", "starting_structure": "a calculated one from the Materials Project"}, "ground_state": {"method": "r²SCAN", "program": "dft", "energy_above_hull_meV_per_atom": 6, "band_gap_eV": 0.0, "magnetic_order": "ferromagnetic"}, "notes_on_the_results": {"notes": ["The valence and conduction bands overlap, by at least 0.50 eV.", "It is a half-metal in HSE06: the minority spin has a gap of 1.50 eV, with the Fermi level about 1.4 eV above the gap's lower edge.", "In r²SCAN it isn't a half-metal."]}, "run_times": {"this_property": ["HSE06 single point with band energies, 2 runs (12 atoms, 90 k-points, bands at 13 k-points, spin-polarised): 68 to 87 s each on 16 vCPUs (AMD EPYC).", "PBEsol+U single point, 6 runs (12 atoms, 3×3×3 k-mesh, spin-polarised): 7 to 9 s each on 4 vCPUs (AMD EPYC), summing to 50 s.", "PBEsol+U search for the lowest filling of the orbitals (12 atoms, 3×3×3 k-mesh, spin-polarised, light settings): 16 s on 4 vCPUs (AMD EPYC).", "Together these used 46 vCPU-minutes."]}}